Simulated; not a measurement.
{"material": "amorphous Ge₃₄Se₄₂Te₂₄", "nominal_atomic_percent": {"Ge": 34.0, "Se": 42.0, "Te": 24.0}, "how_its_cells_were_made": "A learned potential (a NEP) cooled 6 melts of about 100 atoms (starting temperature 1200 K) at 0.7 K/ps, under 0.3 GPa, and another, PET-MAD, annealed them. VASP, in r²SCAN+rVV10 without spin, then relaxed each glass's atoms and volume at 0 K. The melts were cooled under a load, which was chosen to bring six trial glasses near their measured densities. So fast a quench leaves more disorder than a real glass has, and the composition may really crystallise or unmix.", "cell": "Number 4 of 6. One cell's values scatter about the glass's.", "atoms_in_the_cell": {"Ge": 34, "Se": 42, "Te": 24}, "structure": {"method": "A learned potential's quench, last relaxed in r²SCAN+rVV10 by our DFT code.", "cubic_cell_side_angstrom": 14.699, "positions_angstrom": {"Ge": [[7.94, 4.25, 12.28], [12.3, 3.45, 1.18], [2.85, 1.07, 5.3], [11.89, 13.74, 11.61], [5.33, 6.13, 6.93], [9.31, 9.76, 5.37], [2.85, 1.07, 1.8], [0.4, 9.96, 5.88], [0.41, 8.87, 2.16], [8.6, 12.86, 3.23], [7.77, 7.37, 14.26], [0.02, 3.28, 4.59], [2.03, 14.6, 11.15], [6.03, 0.86, 3.96], [7.3, 7.57, 7.34], [5.05, 12.12, 10.39], [7.66, 2.7, 6.89], [11.36, 3.06, 4.98], [6.14, 10.63, 13.48], [8.28, 12.98, 11.81], [10.4, 8.67, 8.45], [0.0, 6.02, 14.53], [3.51, 3.77, 4.95], [9.28, 1.17, 9.73], [0.2, 2.08, 7.48], [14.08, 11.59, 0.47], [4.78, 5.52, 13.04], [1.27, 2.95, 1.42], [13.41, 8.14, 8.94], [7.8, 10.14, 1.78], [14.22, 7.6, 12.62], [4.06, 9.58, 7.43], [2.96, 8.54, 13.73], [12.05, 12.0, 4.2]], "Se": [[5.53, 10.18, 1.02], [10.38, 12.03, 12.33], [13.79, 12.26, 11.58], [9.51, 11.77, 1.3], [2.88, 6.6, 12.23], [4.23, 10.66, 12.1], [13.91, 1.91, 2.02], [11.83, 9.51, 10.17], [11.18, 9.75, 3.97], [4.42, 3.21, 13.57], [8.62, 7.42, 9.34], [9.37, 5.86, 13.36], [12.9, 5.77, 1.37], [1.75, 14.51, 3.46], [1.63, 0.19, 7.24], [5.68, 6.53, 0.29], [0.93, 9.47, 12.68], [7.73, 9.1, 12.62], [11.98, 7.4, 7.2], [7.04, 14.32, 2.21], [6.43, 9.8, 7.42], [7.66, 2.48, 4.54], [0.55, 9.47, 8.23], [14.19, 2.35, 9.75], [1.02, 3.95, 13.98], [8.84, 7.45, 5.5], [9.84, 10.75, 7.44], [13.86, 12.03, 5.77], [4.7, 2.38, 2.66], [3.68, 11.67, 8.51], [8.39, 0.63, 11.83], [6.87, 12.85, 13.68], [1.27, 4.08, 6.73], [8.82, 8.01, 1.6], [6.24, 5.49, 11.2], [1.74, 4.56, 3.17], [7.4, 11.84, 9.95], [1.25, 11.03, 2.12], [1.77, 7.23, 1.02], [4.96, 14.44, 5.68], [12.82, 4.87, 4.8], [7.75, 0.59, 7.98]], "Te": [[1.5, 13.47, 13.5], [0.41, 13.25, 9.61], [14.13, 6.17, 10.45], [11.56, 3.04, 13.42], [11.46, 14.58, 9.17], [3.87, 14.34, 14.62], [11.95, 8.76, 13.08], [14.53, 7.86, 4.48], [10.2, 13.65, 5.15], [6.84, 2.85, 14.23], [9.9, 4.04, 6.96], [12.69, 9.26, 1.08], [7.13, 10.81, 4.26], [4.83, 6.33, 4.47], [4.56, 14.64, 10.59], [5.43, 3.66, 7.83], [2.88, 10.5, 5.25], [12.5, 13.22, 1.99], [12.91, 1.08, 5.91], [1.79, 2.51, 10.74], [10.25, 2.78, 2.59], [13.02, 0.69, 13.3], [9.49, 3.74, 10.17], [3.52, 7.25, 8.45]]}}, "density": {"method": "The volume that VASP's r²SCAN+rVV10 gave after the learned potential's quench.", "known_error": "It was about 4% under the measured density in 32 chalcogenide glasses and films.", "g_per_cm3": 4.63}, "thermal_conductivity": {"method": "Calculated by the harmonic theory of Allen and Feldman, in r²SCAN+rVV10 without spin, by our plane-wave PAW DFT code. That relaxed the cell's atoms again at its volume, to 0.003 eV/Å, and found its force constants by perturbation theory, at 300 eV and Γ. They were interpolated to 4×4×4 wavevectors, with the long-ranged forces of the Born charges. A mode's diffusivity sums its couplings to the others by the heat flux, and we gave that sum's delta function a Gaussian's standard deviation of 0.37 meV, which is four spacings of the lower half of the modes. The modes have Bose–Einstein statistics, and the structure is frozen at every temperature. Anharmonicity, the long free paths of sound waves, any electrons' heat and a film's interfaces are left out.", "known_error": "It usually reads low, and it failed its check on changes. For about 35 chalcogenide glasses and films at room temperature, it gave a median of about 0.75 of the measured value, and 0.6 to 1.15 for eight in ten. Most bulk selenides read about 0.7, as did Ge₂Sb₂Te₅, the best-measured film, while one laboratory's films and two Te-rich glasses mostly read high. It followed the changes among bulk Ge–Ga–Se glasses, but among like tellurides it did worse than assuming none. Other temperatures are unchecked, and many such glasses soften or crystallise below 600 K.", "at_300_k_w_per_m_k": 0.139, "along_x_y_and_z_at_300_k_w_per_m_k": [0.155, 0.11, 0.153], "by_temperature_w_per_m_k": {"100 K": 0.126, "150 K": 0.133, "200 K": 0.137, "250 K": 0.138, "300 K": 0.139, "400 K": 0.14, "500 K": 0.141, "600 K": 0.141}}, "dielectric_response": {"method": "Perturbation theory in r²SCAN+rVV10 by our DFT code, on one shifted k-point, with the ions' part from the harmonic modes at Γ. One soft mode can dominate that part in a cell.", "known_error": "These weren't checked against measurements, and defect levels in a quenched cell's gap can inflate them. In 99 chalcogenide cells the electronic constant was a median 6% above that of a method in VASP, and the static one 9%. In this cell, the program warned that the k-points may be too few for this response.", "electronic_dielectric_constant": 9.22, "static_dielectric_constant": 13.3, "mean_born_charges_e": {"Ge": 2.34, "Se": -1.5, "Te": -0.69}}, "run_times": ["r²SCAN+rVV10 relaxation, perturbation theory with a field and Allen–Feldman sums in our DFT code (100 atoms): 1,192 s on 16 vCPUs (AMD EPYC)."]}